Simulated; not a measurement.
{"formula": "Li2O", "space_group": "Fm-3m", "property": "orbital make-up of the electronic states", "method": {"name": "r²SCAN, with Löwdin's projections of the states", "program": "our DFT code", "known_error": "In our tests on 61 crystals, our DFT code and VASP agreed within 0.05 eV on a centre and 1 point on a share nine times in ten, but another choice of orbitals often changes a share by 10 to 60% of itself, and typically moves a centre by 0.1 eV, or by 0.3 for an early metal's d and 0.7 for a metal's p."}, "notes": ["Our DFT code projects the states on free atoms' orbitals, made orthogonal by Löwdin's method, and our own script averages over energy, so counts and shares are approximate.", "A shell's centre is the mean energy of the middle 80% of its filled states, over all its element's atoms, and its marks are the means around their 10% and 90% points. Its count includes its share of the bonds, so a formally empty shell has one too.", "What a shell has below the lowest energy that is counted, as in the 2s bands of N, O and F, is left out, so its count can be short.", "Energies are from the valence-band top, and states are counted down to −12 eV. A shell may have gaps between its marks, so its centre is a mean and needn't be a level. Weight in a distant band can pull a mark far out, and the centre too.", "The shares of the highest filled and the lowest empty state are means over any states that are degenerate with them. Those within 0.3 eV can differ, since a flatter band nearby can outweigh that state.", "The remaining notes are on the crystal's structure and ground state.", "The gap in r²SCAN is typically 20 to 30% too narrow, by our tests."], "caution": "Some of these results are doubtful; see the notes after them.", "values": {"filled_shells": {"O 2p": {"electrons_per_atom": 5.5, "centre_eV": -1.17, "lower_mark_eV": -2.2, "upper_mark_eV": -0.4}}, "shares_within_0.3_eV_of_the_valence_band_top_percent": {"O 2p": 98, "the rest": 2}, "shares_within_0.3_eV_of_the_conduction_band_bottom_percent": {"O 2p": 1, "the rest": 99}, "shares_of_the_highest_filled_state_percent": {"O 2p": 99, "the rest": 1}, "shares_of_the_lowest_empty_state_percent": {"the rest": 100}}, "structure": {"cell": {"a": 4.573}, "sites": [["Li", "8c", 0.25, 0.25, 0.25], ["O", "4a", 0, 0, 0]], "relaxed_in": "r²SCAN", "starting_structure": "a calculated one from the Open Quantum Materials Database"}, "ground_state": {"method": "r²SCAN", "program": "our DFT code", "energy_above_hull_meV_per_atom": 0, "magnetic_order": "none"}, "notes_on_the_results": {"notes": ["The rest of the states lies in shells that aren't named, such as most elements' outer s, or in no orbital, as between the atoms. At the conduction-band bottom it is so large that the named shells are a poor description. Most metals' empty p shells aren't projected on, so their neighbours' counts and shares take in part of that weight.", "The remaining notes are on the crystal's structure and ground state.", "The crystal's relaxation began in space group Pnnm with 6 atoms in the primitive cell, and ended within 0.03 Å of the higher symmetry of space group Fm-3m."]}, "run_times": {"this_property": ["Our DFT code, r²SCAN single point with density of states (3 atoms, 11×11×11 k-mesh, 24×24×24 k-mesh for the density of states): 3 s on 4 vCPUs (AMD EPYC)."]}}